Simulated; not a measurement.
{"material": "amorphous B₄₅C₃₇H₁₈ at 2.397 g/cm³", "nominal_atomic_percent": {"B": 45.0, "C": 37.0, "H": 18.0}, "how_its_cells_were_made": "Learned potentials (NEPs) cooled 6 melts of about 111 atoms (starting temperature 3600 to 3900 K) at 130 to 530 K/ps, at the stated density. Of several coolings of each, the amorphous one of lowest energy was annealed by the learned potential PET-MAD. The amorphous ones were 6 from NEP89. VASP, in r²SCAN+rVV10 without spin, then relaxed each glass's atoms at 0 K. Springs hindered gas molecules from forming while it was hot, and where there is Si they also hinder any O from bonding to C or H. The density is an input. So fast a quench leaves far more dangling bonds than a real film has, and the composition may really crystallise or unmix.", "cell": "Number 4 of 6. One cell's values scatter about the glass's.", "atoms_in_the_cell": {"B": 50, "C": 41, "H": 20}, "structure": {"method": "A learned potential's quench, last relaxed in r²SCAN+rVV10 by our DFT code.", "cubic_cell_side_angstrom": 9.002, "positions_angstrom": {"B": [[5.43, 0.73, 6.45], [3.38, 7.09, 3.71], [6.68, 5.95, 1.89], [2.57, 3.12, 5.14], [5.08, 6.33, 5.21], [6.19, 2.41, 2.25], [4.11, 0.32, 8.66], [7.27, 6.45, 7.04], [6.53, 4.65, 8.76], [0.15, 1.33, 0.79], [1.05, 7.63, 2.78], [5.4, 6.92, 8.85], [5.03, 8.07, 5.08], [0.05, 8.55, 6.47], [7.14, 1.02, 2.69], [2.3, 3.62, 2.05], [6.57, 7.04, 5.43], [7.53, 4.01, 6.63], [7.57, 2.83, 3.25], [1.17, 3.71, 0.62], [2.89, 4.99, 4.46], [2.15, 5.67, 2.11], [0.3, 5.16, 3.46], [8.32, 7.54, 7.8], [5.81, 5.59, 6.5], [2.92, 1.03, 6.65], [4.15, 1.27, 4.78], [0.07, 1.86, 5.24], [4.45, 3.12, 3.3], [2.47, 5.06, 7.12], [1.03, 3.4, 3.33], [6.11, 1.0, 1.18], [1.78, 7.89, 8.19], [7.71, 0.24, 1.04], [0.21, 6.0, 7.27], [1.69, 0.59, 9.0], [3.9, 4.48, 0.64], [4.75, 5.43, 1.68], [8.35, 6.4, 1.09], [5.98, 3.81, 3.04], [2.89, 5.57, 8.58], [7.37, 8.15, 6.5], [0.31, 8.7, 0.76], [8.63, 2.89, 0.1], [8.9, 0.49, 2.37], [7.87, 1.55, 7.19], [1.22, 2.26, 8.84], [5.08, 2.58, 7.35], [2.9, 7.87, 1.14], [1.68, 0.82, 4.34]], "C": [[4.08, 2.82, 4.86], [7.5, 5.0, 0.91], [4.89, 4.86, 3.1], [4.22, 5.76, 4.1], [8.21, 7.76, 0.32], [1.35, 2.4, 4.52], [4.96, 3.33, 6.0], [8.41, 5.24, 6.22], [8.47, 3.92, 1.26], [8.48, 5.59, 4.78], [4.2, 2.94, 0.79], [2.91, 0.39, 5.17], [0.27, 1.1, 6.64], [3.07, 0.4, 0.86], [6.14, 3.13, 8.45], [4.26, 1.25, 7.39], [7.64, 2.01, 4.61], [6.12, 5.88, 7.97], [2.23, 4.83, 0.85], [6.75, 0.47, 7.1], [2.54, 7.13, 2.44], [5.47, 0.5, 4.8], [6.14, 4.21, 5.85], [7.6, 2.96, 7.85], [0.02, 6.48, 2.48], [3.0, 7.14, 8.76], [5.45, 6.74, 1.37], [2.25, 4.53, 5.82], [1.92, 4.72, 3.32], [3.52, 2.64, 2.11], [3.21, 1.16, 2.15], [3.42, 7.96, 5.03], [0.83, 7.44, 7.11], [7.52, 6.44, 4.35], [4.31, 7.84, 8.23], [5.67, 2.48, 0.72], [0.68, 8.87, 3.62], [1.55, 1.47, 7.36], [7.57, 6.79, 2.93], [6.85, 0.73, 4.24], [8.65, 3.74, 2.7]], "H": [[5.28, 7.58, 2.04], [7.43, 8.89, 4.59], [5.26, 0.2, 1.37], [7.28, 7.83, 2.79], [4.57, 5.99, 6.38], [7.04, 2.53, 5.36], [1.17, 4.64, 5.71], [0.34, 5.44, 8.32], [2.92, 7.27, 5.72], [8.96, 8.5, 4.36], [3.98, 0.63, 2.72], [6.44, 4.36, 4.8], [6.51, 0.41, 8.18], [1.82, 2.56, 7.23], [4.22, 3.92, 6.63], [4.37, 7.79, 7.14], [2.28, 1.0, 2.7], [4.09, 5.01, 8.44], [3.62, 2.43, 0.04], [0.47, 1.64, 2.04]]}}, "density": {"method": "It's an input.", "g_per_cm3": 2.4}, "pressure": {"method": "The static pressure at that density, in r²SCAN+rVV10 by our DFT code.", "known_error": "It was within 1.5 GPa of VASP's in 19 films. It depends on the quench, and isn't a prediction of a deposited film's stress.", "caution": "Some of these results are doubtful; see the notes after them.", "gpa": 12.1, "notes_on_the_results": {"caution": ["At this density the quenched network is strongly compressed, so the values below aren't those of a film that is free of stress."]}}, "thermal_conductivity": {"method": "Calculated by the harmonic theory of Allen and Feldman, in r²SCAN+rVV10 without spin, by our plane-wave PAW DFT code. That relaxed the cell's atoms again at its volume, to 0.003 eV/Å, and found its force constants by perturbation theory, at 500 eV and the k-point (¼, ¼, ¼). They were interpolated to 4×4×4 wavevectors. The long-ranged forces of the Born charges are left out in this cell, where the filled and empty levels at that k-point, which may be a defect's, lie within 0.5 eV, and the levels there are smeared by 0.05 eV. A mode's diffusivity sums its couplings to the others by the heat flux, and we gave that sum's delta function a Gaussian's standard deviation of 2.4 meV, which is four spacings of the lower half of the modes. The modes have Bose–Einstein statistics, and the structure is frozen at every temperature. Anharmonicity, the long free paths of sound waves, any electrons' heat and a film's interfaces are left out.", "known_error": "It failed its check, and can read far too low. For 17 films of silicon nitride, silicon and carbon at room temperature, it gave a median 0.7 of the measured value, and 0.4 to 1.0 for eight in ten. It told them apart no better than one constant does. Hydrogenated silicon came out at a third of the measured value, and a bulk diamond-like carbon at under a tenth. Three carbon films read 0.8 to 1.5 at room temperature, and 0.4 to 0.9 at 100 K.", "cautions": ["Some of these results are doubtful; see the notes after them."], "at_300_k_w_per_m_k": 1.67, "along_x_y_and_z_at_300_k_w_per_m_k": [1.62, 1.66, 1.74], "by_temperature_w_per_m_k": {"100 K": 0.446, "150 K": 0.814, "200 K": 1.15, "250 K": 1.44, "300 K": 1.67, "400 K": 2.01, "500 K": 2.22, "600 K": 2.36}, "notes_on_the_results": {"cautions": ["In this cell, halving or doubling the Gaussian changes the value at 100 K by 23%."]}}, "run_times": ["r²SCAN+rVV10 relaxation, perturbation theory and Allen–Feldman sums in our DFT code (111 atoms): 292 s on 16 vCPUs (AMD EPYC)."]}